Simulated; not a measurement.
{"formula": "Ca3MgO4", "space_group": "Pmmm", "property": "core-level binding energy in X-ray photoemission", "of": {"line": "Mg 2p3/2"}, "method": {"name": "HSE06 without the valence electrons' spin–orbit coupling, with a core electron taken out of one atom in a supercell of 64 atoms, and the valence electrons relaxed (ΔSCF)", "program": "dft", "known_error": "In our tests without moments, this calculation in HSE06 missed 25 measured lines of B to Ti by 0.45 eV on average, mostly on the low side."}, "notes": ["The hole leaves the supercell charged. The DFT code adds 0.64 eV for its periodic images, with the electrons' permittivity of 3.5 that it gives in r²SCAN.", "Counted from the valence band's top, an energy tells as much of that top as of the atom's charge, and a spectrum that is counted from the Fermi level would lie higher.", "The energies are the calculation's own, with no measured line to set their scale. In the supercell, the DFT code's search for a lower state of the electrons was off. Satellites, vibrations and surfaces are left out.", "The remaining notes are on the crystal's structure and ground state.", "The gap in r²SCAN is typically 20 to 30% too narrow, by our tests."], "structure": {"cell": {"a": 3.284, "b": 4.7, "c": 6.607}, "sites": [["Ca", "1a", 0, 0, 0], ["Ca", "2t", 0.5, 0.5, 0.2577], ["Mg", "1c", 0, 0, 0.5], ["O", "1e", 0, 0.5, 0], ["O", "1g", 0, 0.5, 0.5], ["O", "2s", 0.5, 0, 0.2707]], "relaxed_in": "r²SCAN", "starting_structure": "a calculated one from the Open Quantum Materials Database"}, "values": {"binding_energy_from_the_valence_band_top_eV": 47.8, "counted_from": "the valence band's top"}, "ground_state": {"method": "r²SCAN", "program": "dft", "energy_above_hull_meV_per_atom": 85, "magnetic_order": "none"}, "notes_on_the_results": {"notes": ["The same calculation in plain r²SCAN gives 49.89 eV. Part of that difference is the core's own, and alike in all of the element's crystals."]}, "run_times": {"this_property": ["HSE06 single point (8 atoms, 32 k-points): 8 s on 16 vCPUs (AMD EPYC).", "r²SCAN DFPT permittivity and Born charges with their ground state (8 atoms, 96 k-points, further k-points of its own for the field's response): 15 s on 4 vCPUs (AMD EPYC).", "pydefect, image-charge correction: 3 s on 4 vCPUs (AMD EPYC).", "HSE06 ΔSCF core-level binding energy from a ground state and a spin-polarised core-hole run (64 atoms, 4 k-points): 13 min on 16 vCPUs (AMD EPYC).", "r²SCAN single point (8 atoms, 32 k-points): 5 s on 4 vCPUs (AMD EPYC).", "r²SCAN ΔSCF core-level binding energy from a ground state and a spin-polarised core-hole run (64 atoms, 4 k-points): 37 s on 16 vCPUs (AMD EPYC).", "Together these used 3.6 vCPU-hours."]}}